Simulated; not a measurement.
{"material": "Hf0.5Zr0.5O2 with Al on 6.25% of the cation sites, Gd on 6.25% of the cation sites and compensating vacancies on 3.12% of the O sites, stress-free", "series": ["Hf0.5Zr0.5O2 with 2 X on cation sites, 2 Gd on cation sites and 2 anion vacancies, in a cell of 32 formula units, stress-free: the element X changes", "Hf0.5Zr0.5O2 with 2 Al on cation sites, 2 X on cation sites and 2 anion vacancies, in a cell of 32 formula units, stress-free: the element X changes", "Hf0.5Zr0.5O2 with n Al on cation sites, n Gd on cation sites and n anion vacancies, in a cell of 32 formula units, stress-free: the number n changes", "Fluorite oxides with 2 Al on cation sites, 2 Gd on cation sites and 2 anion vacancies, in a cell of 32 formula units, stress-free: the host changes"], "method": "Plane-wave PAW DFT in our DFT code, with static nuclei, in a neutral periodic cell of 32 formula units, Hf14Zr14Al2Gd2O62. Structures were searched with the learned potential PET-MAD, which also proposed the steps, and relaxed on r²SCAN+rVV10's forces at the k-point (¼, ¼, ¼). Values in r²SCAN, PBEsol and LDA are each relaxed again in that functional, on its own lattice, and HSE06's are single points on the r²SCAN+rVV10 structures. Energies, gaps and charges are taken on four k-points that include Γ, after a search for lower electronic states, which also tries spin in the main method, and in the others if the gap is narrow. A gap is between the last filled and the first empty level there, a defect's included. The smooth cutoff is centred at 570 eV, or 510 eV in HSE06. The cell's edges are free and its angles held. The polar phase's long axis is a, its polar and spacer layers alternate along b, and its polar axis is c. Space groups are those of the pure oxides. The starting state was tested for a plateau by relaxing its atoms further, towards 0.001 eV/Å, and then its cell if they moved, and any fall of over 0.5 meV per formula unit was kept. The reversed states and any minimum on a route weren't tested so. The cations are in one fixed quasi-random arrangement. The 4f shell of Gd is held in the core. Coordinations are Hoppe's effective ones, with their weighted bond lengths. The dopants' and vacancies' sites aren't searched again in the reversed state, so it can differ in energy. Uniform reversal is a climbing elastic band on which the rows of anions along c are held in step, as is the ions' net shift along a and b. The atoms are otherwise free. A barrier is its top over the starting state. That top wasn't tested for a second unstable direction, so a lower way may lie beside it. The polarisation is half the charge that a reversal moves along c, by Berry phases. Those phases, and the images' and the reversed state's energies, are at (¼, ¼, ¼). The steepest slope is the field along c at which the band's own path would run downhill throughout. Nothing is relaxed in a field, so it only estimates the intrinsic coercive field. Real films switch by nuclei and moving walls, at lower fields. The free path holds no atoms, and its barrier depends on the cell's size. It was searched with PET-MAD, on which its way between the saddles rests. The other methods have only the saddle that is highest in the main one.", "known_errors": ["The checks against measurements give mean differences, for r²SCAN+rVV10 unless another method is named. Our marks were set beforehand. A value's is in brackets, and changes between compositions or stresses have to be within 50% of their size, with 80% going the right way.", "The polarisation by the tetragonal route, against spontaneous ones inferred from Y-doped HfO2 films: 12% off on 3 values (mark 20%). This met our marks.", "That polarisation, against √3 times the remanent one of (111) HfO2 films with Ce, Y or Zr: 2.1 times as large on 5 values (mark 20%); the changes are 46% off; 2 of 2 go the right way. This missed our marks. A remanent value counts only the part of a film that is polar and switches.", "The steepest slope of a uniform reversal's energy against its polarisation, on the route where it's least, against the coercive fields along c of (111) HfO2 films with Ce, Y or Zr: 7.7 times as large on 5 values (mark 50%). This missed our marks. Films switch by nuclei and moving walls.", "Barriers have no measured values. Other dopants weren't checked, nor the effects of vacancies or strain.", "VASP's r²SCAN+rVV10 differs by 4% on 22 barriers (of 74 meV per formula unit on average).", "In undoped crystals, on 24 barriers (of 106 meV per formula unit on average), the differences from the RPA are 5% for r²SCAN+rVV10, 7% for r²SCAN, 5% for PBEsol, 9% for LDA and 12% for HSE06.", "The free path is searched twice, the second time harder, and the lower sound one is kept. ", "Our DFT code warns that the Berry phases' mesh is coarse, but 2×2×4 k-points changed 15 polarisations by 0.3% at most.", "Another quasi-random arrangement of the dopants changed 48 uniform barriers by 11% on average, and 37 meV per formula unit at most."], "starting_state": {"r²SCAN+rVV10": {"a_b_c_A": [5.235, 5.056, 5.069], "volume_per_cation_site_A3": 33.54, "by_element": {"Al": {"coordination": 5.0, "bond_A": 1.911, "bader_charge_e": 2.59}, "Hf": {"coordination": 6.5, "bond_A": 2.124, "bader_charge_e": 2.72}, "Zr": {"coordination": 6.4, "bond_A": 2.131, "bader_charge_e": 2.68}, "Gd": {"coordination": 6.3, "bond_A": 2.3, "bader_charge_e": 2.2}, "O": {"coordination": 3.2, "bond_A": 2.116, "bader_charge_e": -1.38}}, "mean_anion_shifts_from_fluorite_A": {"tetragonal_along_a": 0.34, "polar_along_c": 0.229, "antipolar_along_c": 0.248}}, "gap_eV": {"r²SCAN+rVV10": 4.04, "HSE06": 5.14}}, "uniform_reversal": {"by the tetragonal structure": {"motion": "The threefold oxygens go back through their fluorite sites, and the same layers end polar.", "no_band_to_a_reversed_state": "In r²SCAN+rVV10 the reversed state relaxed to a structure nearer to the tetragonal phase. It ended 0.30 Å rms from the pure tetragonal phase, with 2 atoms over 0.7 Å from its sites, and 17% of the way to the monoclinic phase.", "r²SCAN+rVV10": {"tetragonal_minimum": "a distorted one, in which only 52% of the Hf and Zr that could have eight bonds keep them", "anions'_mean_travel_against_the_cations_A": 0.191, "effective_charge_of_an_anion_over_that_travel_e": -1.97, "images": {"charge_switched_uC_per_cm2": [0.0, 4.9, 11.0, 17.0, 23.4, 29.8, 34.9], "energy_meV_per_formula_unit": [0.0, 4.1, 8.4, 6.1, -3.5, -18.0, -25.5], "largest_force_left_eV_per_A": 0.08}}, "top": {"r²SCAN+rVV10": {"a_b_c_A": [5.21, 5.077, 5.075], "volume_per_cation_site_A3": 33.56, "by_element": {"Al": {"coordination": 4.3, "bond_A": 1.868, "bader_charge_e": 2.59}, "Hf": {"coordination": 6.5, "bond_A": 2.128, "bader_charge_e": 2.73}, "Zr": {"coordination": 6.2, "bond_A": 2.126, "bader_charge_e": 2.68}, "Gd": {"coordination": 6.3, "bond_A": 2.301, "bader_charge_e": 2.21}, "O": {"coordination": 3.2, "bond_A": 2.113, "bader_charge_e": -1.38}}, "mean_anion_shifts_from_fluorite_A": {"tetragonal_along_a": 0.305, "polar_along_c": 0.164, "antipolar_along_c": 0.173}}, "gap_eV": {"r²SCAN+rVV10": 4.24, "HSE06": 5.36}}}, "with the layers changing roles": {"motion": "The spacer layers turn polar as the polar ones turn into spacers. Halfway is the Pbcn structure, or the tetragonal one where the antipolar shift vanishes.", "no_band_to_a_reversed_state": "In r²SCAN+rVV10 the reversed state relaxed to a structure nearer to the tetragonal phase. It ended 0.30 Å rms from the pure tetragonal phase, with 2 atoms over 0.7 Å from its sites, and 17% of the way to the monoclinic phase."}, "across the cation planes": {"motion": "The threefold oxygens go on through a plane of cations, by the Pbcm structure. That moves charge the opposite way to the other two routes.", "barrier_meV_per_formula_unit": {"r²SCAN+rVV10": 148.7, "r²SCAN": 161.6, "PBEsol": 147.1, "LDA": 141.0, "HSE06": 179.1}, "polarisation_uC_per_cm2": {"r²SCAN+rVV10": 78.1, "r²SCAN": 79.0, "PBEsol": 76.7, "LDA": 77.2}, "steepest_slope_as_a_field_there_and_back_MV_per_cm": {"r²SCAN+rVV10": [14.4, 16.5], "r²SCAN": [15.2, 18.1], "PBEsol": [15.0, 16.6], "LDA": [15.3, 17.7]}, "reversed_state's_energy_meV_per_formula_unit": {"r²SCAN+rVV10": 7.0, "r²SCAN": 5.8, "PBEsol": 7.0, "LDA": 3.9}, "r²SCAN+rVV10": {"anions'_mean_travel_against_the_cations_A": 0.835, "effective_charge_of_an_anion_over_that_travel_e": -2.02, "images": {"charge_switched_uC_per_cm2": [0.0, 8.4, 19.7, 33.1, 49.1, 67.2, 85.8, 102.9, 117.5, 130.4, 140.3, 148.1, 156.2], "energy_meV_per_formula_unit": [0.0, 7.7, 37.1, 77.0, 114.7, 140.2, 148.7, 138.1, 109.8, 70.3, 37.7, 15.3, 7.0], "largest_force_left_eV_per_A": 0.04}}, "top": {"r²SCAN+rVV10": {"a_b_c_A": [5.247, 5.004, 4.985], "volume_per_cation_site_A3": 32.72, "by_element": {"Al": {"coordination": 4.8, "bond_A": 1.883, "bader_charge_e": 2.58}, "Hf": {"coordination": 6.3, "bond_A": 2.118, "bader_charge_e": 2.71}, "Zr": {"coordination": 6.2, "bond_A": 2.132, "bader_charge_e": 2.67}, "Gd": {"coordination": 6.3, "bond_A": 2.298, "bader_charge_e": 2.18}, "O": {"coordination": 3.1, "bond_A": 2.103, "bader_charge_e": -1.37}}, "mean_anion_shifts_from_fluorite_A": {"tetragonal_along_a": 0.381, "polar_along_c": 0.675, "antipolar_along_c": 0.682}}, "gap_eV": {"r²SCAN+rVV10": 3.55, "HSE06": 4.67}}}}, "lowest_free_path_found": {"search": "PET-MAD relaxed 2 paths, towards 1 reversed state. The one that was kept, by its r²SCAN+rVV10 top, began as the route across the cation planes, taken by single rows of oxygen. It has 9 high summits in PET-MAD, of which r²SCAN+rVV10 refined 2.", "barrier_meV_per_formula_unit": {"r²SCAN+rVV10": 46.7, "r²SCAN": 50.8, "PBEsol": 45.2, "LDA": 41.7, "HSE06": 55.1}, "PET-MAD": {"deepest_well_on_the_way_under_both_polar_states_meV_per_formula_unit": 10}, "r²SCAN+rVV10": {"barrier_eV_per_cell": 1.49, "barrier_over_the_lowest_uniform_one": 0.31, "rows_of_oxygen_at_the_top": {"under a fifth of the way": 0, "on their way": 3, "over four fifths of the way": 5}}, "top": {"r²SCAN+rVV10": {"a_b_c_A": [5.169, 5.071, 5.077], "volume_per_cation_site_A3": 33.27, "by_element": {"Al": {"coordination": 4.9, "bond_A": 1.887, "bader_charge_e": 2.59}, "Hf": {"coordination": 6.6, "bond_A": 2.126, "bader_charge_e": 2.72}, "Zr": {"coordination": 6.5, "bond_A": 2.139, "bader_charge_e": 2.68}, "Gd": {"coordination": 7.1, "bond_A": 2.347, "bader_charge_e": 2.21}, "O": {"coordination": 3.2, "bond_A": 2.118, "bader_charge_e": -1.37}}, "mean_anion_shifts_from_fluorite_A": {"tetragonal_along_a": 0.264, "polar_along_c": 0.857, "antipolar_along_c": 0.901}}, "gap_eV": {"r²SCAN+rVV10": 4.37, "HSE06": 5.5}}}, "changes": {"from": "Hf0.5Zr0.5O2, stress-free", "the barrier to uniform reversal across the cation planes, in meV per formula unit": {"r²SCAN+rVV10": 0.5, "r²SCAN": -0.2, "PBEsol": -5.3, "LDA": -7.3, "HSE06": -2.4, "methods_agree_on_the_sign": "too close to tell"}, "the barrier on the lowest free path found, in meV per formula unit": {"r²SCAN+rVV10": -10.1, "r²SCAN": -10.6, "PBEsol": -11.1, "LDA": -14.2, "methods_agree_on_the_sign": "yes"}, "the polarisation that reverses across the cation planes, in μC/cm²": {"r²SCAN+rVV10": 10.8, "r²SCAN": 10.5, "PBEsol": 9.7, "LDA": 10.5, "methods_agree_on_the_sign": "yes"}}, "r²SCAN+rVV10_structure_at_the_top_across_the_cation_planes": {"cell_A": [[10.494, 0.0, 0.0], [0.0, 10.008, 0.0], [0.0, 0.0, 9.97]], "fractional_positions": {"Al": "0.9918 0.0317 0.9666; 0.5318 0.5097 0.4797", "Hf": "0.0132 0.0093 0.4779; 0.9861 0.2340 0.7260; 0.0096 0.5111 0.4775; 0.9858 0.7354 0.2356; 0.2718 0.2465 0.4568; 0.2602 0.7547 0.4756; 0.4829 0.2385 0.2154; 0.4839 0.2358 0.7370; 0.5238 0.4989 0.9702; 0.4933 0.7473 0.2082; 0.7340 0.0143 0.7194; 0.7688 0.2407 0.9697; 0.7620 0.2403 0.4642; 0.7757 0.7438 0.9565", "Zr": "0.9830 0.2371 0.2202; 0.0157 0.5091 0.9808; 0.9878 0.7493 0.7219; 0.2346 0.0082 0.2393; 0.2311 0.0170 0.7063; 0.2592 0.2316 0.9764; 0.2362 0.5043 0.7019; 0.2703 0.7070 0.9630; 0.5161 0.0106 0.9698; 0.5173 0.0175 0.4826; 0.7371 0.0124 0.2155; 0.7294 0.5078 0.2077; 0.7366 0.5088 0.7200; 0.7627 0.7385 0.4683", "Gd": "0.2367 0.4990 0.2283; 0.4881 0.7442 0.7102", "O": "0.1172 0.1037 0.0915; 0.1220 0.1487 0.3482; 0.1236 0.1647 0.5930; 0.1160 0.1268 0.8523; 0.0378 0.4271 0.2181; 0.1886 0.4234 0.4837; 0.0555 0.4196 0.7148; 0.1941 0.4209 0.0005; 0.1220 0.6640 0.0973; 0.1212 0.6475 0.3572; 0.1229 0.6556 0.5968; 0.1261 0.6341 0.8433; 0.0627 0.9121 0.2800; 0.2027 0.9410 0.4975; 0.0453 0.9369 0.6963; 0.3694 0.0866 0.0970; 0.3804 0.0929 0.3498; 0.3754 0.1250 0.5940; 0.3674 0.0951 0.8474; 0.2910 0.2900 0.2324; 0.4382 0.3586 0.4415; 0.3027 0.3245 0.7547; 0.4404 0.3129 0.9890; 0.3851 0.6023 0.0998; 0.3745 0.5934 0.5582; 0.3731 0.5843 0.8443; 0.3067 0.8080 0.2565; 0.4432 0.8318 0.4766; 0.2839 0.8248 0.7238; 0.4186 0.8341 0.9761; 0.6245 0.1515 0.0937; 0.6227 0.1452 0.3448; 0.6235 0.1638 0.5991; 0.6279 0.1532 0.8506; 0.5507 0.4218 0.1878; 0.6817 0.4171 0.4893; 0.5558 0.4185 0.7588; 0.7072 0.4292 0.9899; 0.6283 0.6602 0.0831; 0.5909 0.6271 0.3370; 0.6272 0.6343 0.5804; 0.6357 0.6432 0.8426; 0.5557 0.9283 0.2119; 0.6922 0.9250 0.5000; 0.5480 0.9514 0.7317; 0.6929 0.9220 0.9806; 0.8751 0.0979 0.0933; 0.8733 0.0956 0.3476; 0.8706 0.1109 0.5971; 0.8724 0.0975 0.8495; 0.7973 0.3191 0.2262; 0.9368 0.3290 0.4611; 0.8090 0.3255 0.7490; 0.9540 0.3167 0.9799; 0.8752 0.6166 0.0961; 0.8666 0.5951 0.3475; 0.8748 0.6033 0.5991; 0.8825 0.6000 0.8477; 0.8025 0.8250 0.2436; 0.9381 0.8219 0.4845; 0.7979 0.8241 0.7348; 0.9634 0.8539 0.9520"}}, "run_times": ["tighter r²SCAN+rVV10 relaxations of the phases in our DFT code, 12 runs (94 atoms): 57 to 133 s each on 8 vCPUs (AMD EPYC 9755, Intel Xeon 6975P-C).", "one route's r²SCAN+rVV10 relaxations and elastic bands in our DFT code, with starts and steps from PET-MAD, 3 runs (94 atoms): 745 to 1,380 s each on 8 vCPUs (AMD EPYC 9755).", "a search for paths with PET-MAD, and its r²SCAN+rVV10 saddles in our DFT code, 2 runs (94 atoms): 958 to 1,221 s each on 16 vCPUs (AMD EPYC 9755).", "r²SCAN+rVV10 single points in our DFT code, with a search for lower electronic states and Bader charges (94 atoms): 1,730 s on 8 vCPUs (AMD EPYC 9755).", "the phases, bands and saddle relaxed again in r²SCAN, in our DFT code, with steps from PET-MAD (94 atoms): 1,151 s on 8 vCPUs (AMD EPYC 9755).", "tighter r²SCAN relaxations of the phases in our DFT code (94 atoms): 283 s on 8 vCPUs (AMD EPYC 9755).", "r²SCAN single points in our DFT code, with a search for lower electronic states (94 atoms): 784 s on 8 vCPUs (AMD EPYC 9755).", "the phases, bands and saddle relaxed again in PBEsol, in our DFT code, with steps from PET-MAD (94 atoms): 873 s on 8 vCPUs (AMD EPYC 9755).", "tighter PBEsol relaxations of the phases in our DFT code (94 atoms): 178 s on 8 vCPUs (AMD EPYC 9755).", "PBEsol single points in our DFT code, with a search for lower electronic states (94 atoms): 379 s on 8 vCPUs (AMD EPYC 9755).", "the phases, bands and saddle relaxed again in LDA, in our DFT code, with steps from PET-MAD (94 atoms): 978 s on 8 vCPUs (AMD EPYC 9755).", "tighter LDA relaxations of the phases in our DFT code (94 atoms): 243 s on 8 vCPUs (AMD EPYC 9755).", "LDA single points in our DFT code, with a search for lower electronic states (94 atoms): 419 s on 8 vCPUs (AMD EPYC 9755).", "HSE06 single points in our DFT code, with a search for lower electronic states (94 atoms): 61 s on one H100.", "r²SCAN+rVV10 single points in our DFT code, with a search for lower electronic states and Berry phases (94 atoms): 1,750 s on 8 vCPUs (AMD EPYC 9755).", "r²SCAN single points in our DFT code, with a search for lower electronic states and Berry phases (94 atoms): 798 s on 8 vCPUs (AMD EPYC 9755).", "PBEsol single points in our DFT code, with a search for lower electronic states and Berry phases (94 atoms): 697 s on 8 vCPUs (AMD EPYC 9755).", "LDA single points in our DFT code, with a search for lower electronic states and Berry phases (94 atoms): 475 s on 8 vCPUs (AMD EPYC 9755).", "r²SCAN+rVV10 single points in our DFT code, with a search for lower electronic states, 2 runs (94 atoms): 274 s each on 8 vCPUs (AMD EPYC 9755, Intel Xeon 6975P-C)."]}